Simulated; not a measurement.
{"formula": "GeV4Te4S4", "space_group": "F-43m", "property": "effective masses", "method": {"name": "r²SCAN without spin–orbit coupling or phonons, as the bare bands' conductivity masses, averaged over each edge's carriers at 300 K", "program": "The DFT code and BoltzTraP2 26.3.1", "known_error": "We have no test on magnets, whose masses depend strongly on the functional."}, "notes": ["The distance to the next band is the least at one k-point, among the states within 0.1 eV of the edge.", "The masses are averaged over magnetic domains.", "Spin–orbit coupling on its heavy atoms can change the masses markedly.", "The moments are held in their order, which a real crystal may have lost at 300 K. Another order, even of nearly the same energy, can halve or double a heavy mass.", "The remaining notes are on the crystal's structure and ground state.", "r²SCAN can choose the wrong magnetic order, or give one to a crystal that really has none."], "caution": "Some of these results are doubtful; see the notes after them.", "structure": {"cell": {"a": 10.773}, "sites": [["Ge", "4a", 0, 0, 0], ["V", "16e", 0.402, 0.402, 0.402], ["Te", "16e", 0.1372, 0.1372, 0.1372], ["S", "16e", 0.6158, 0.6158, 0.6158]], "relaxed_in": "r²SCAN", "starting_structure": "a calculated one, made by putting other elements into a structure from the Materials Project or the Crystallography Open Database and relaxing it with the learned potential PET-OMat"}, "values": {"electron_mass_mₑ": 0.26, "electron_density_of_states_mass_mₑ": 0.22, "effective_density_of_conduction_states_at_300_K_per_cm3": 2.7e+18, "distance_to_the_next_conduction_band_of_its_spin_eV": 0.37, "hole_mass_mₑ": 2.9, "hole_density_of_states_mass_mₑ": 4.0, "effective_density_of_valence_states_at_300_K_per_cm3": 2e+20, "distance_to_the_next_valence_band_of_its_spin_eV": 0.01}, "ground_state": {"method": "r²SCAN", "program": "dft", "energy_above_hull_meV_per_atom": 68, "magnetic_order": "antiferromagnetic"}, "notes_on_the_results": {"notes": ["HSE06 puts a band edge in another valley, so the masses may differ from these.", "The gap of these bands, 0.12 eV, is well under HSE06's, 0.27, but HSE06 can overstate the gaps of such compounds, so either may be the nearer.", "The real crystal may be a metal, without these band edges.", "The magnetic cell is twice as large as the crystal's primitive cell. That folds the bands, so the next band can be the same one, brought from another wavevector.", "The remaining notes are on the crystal's structure and ground state.", "In its magnetic order, a distortion strains the crystal by up to 1.1% and shifts atoms by up to 0.02 Å, which is averaged out in the structure that is given.", "The ground state's band edges weren't searched for again with spin–orbit coupling, so its gap with that may be too wide.", "Calculated moments can open a gap as narrow as this crystal's in one that is really a metal, as r²SCAN's do in TaSe₂, though a real gap may also be wider."]}, "run_times": {"this_property": ["r²SCAN single point with band energies, 6 runs (26 atoms, 64 k-points, spin-polarised): from 45 s (bands at 18 k-points) to 5.2 min (bands at 320 k-points) on 16 vCPUs (AMD EPYC), summing to 17 min.", "BoltzTraP2, band interpolation and Boltzmann transport (26 atoms, 18 bands, 238 irreducible k-points): 9 s on 4 vCPUs (AMD EPYC).", "Together these used 4.4 vCPU-hours."]}}